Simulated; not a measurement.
{"formula": "Rb3NaF4", "space_group": "I4/mmm", "property": "orbital make-up of the electronic states", "method": {"name": "r²SCAN, with Löwdin's projections of the states", "program": "our DFT code", "known_error": "In our tests on 61 crystals, our DFT code and VASP agreed within 0.05 eV on a centre and 1 point on a share nine times in ten, but another choice of orbitals often changes a share by 10 to 60% of itself, and typically moves a centre by 0.1 eV, or by 0.3 for an early metal's d and 0.7 for a metal's p."}, "notes": ["Our DFT code projects the states on free atoms' orbitals, made orthogonal by Löwdin's method, and our own script averages over energy, so counts and shares are approximate.", "A shell's centre is the mean energy of the middle 80% of its filled states, over all its element's atoms, and its marks are the means around their 10% and 90% points. Its count includes its share of the bonds, so a formally empty shell has one too.", "What a shell has below the lowest energy that is counted, as in the 2s bands of N, O and F, is left out, so its count can be short.", "Energies are from the valence-band top, and states are counted down to −12 eV, or −17 for Rb 4p. A shell may have gaps between its marks, so its centre is a mean and needn't be a level. Weight in a distant band can pull a mark far out, and the centre too.", "The shares of the highest filled and the lowest empty state are means over any states that are degenerate with them. Those within 0.3 eV can differ, since a flatter band nearby can outweigh that state.", "These states are calculated without spin–orbit coupling, which would split Rb 4p.", "The remaining notes are on the crystal's structure and ground state.", "The gap of a halide in r²SCAN is typically 25 to 35% too narrow, by our tests."], "caution": "Some of these results are doubtful; see the notes after them.", "structure": {"cell": {"a": 5.451, "c": 10.881}, "sites": [["Rb", "2a", 0, 0, 0], ["Rb", "4d", 0, 0.5, 0.25], ["Na", "2b", 0, 0, 0.5], ["F", "4c", 0, 0.5, 0], ["F", "4e", 0, 0, 0.2912]], "relaxed_in": "r²SCAN", "starting_structure": "a calculated one from the Alexandria database"}, "values": {"filled_shells": {"Rb 4p": {"electrons_per_atom": 6.0, "centre_eV": -7.36, "lower_mark_eV": -7.9, "upper_mark_eV": -7.0}, "F 2p": {"electrons_per_atom": 5.8, "centre_eV": -0.47, "lower_mark_eV": -0.8, "upper_mark_eV": -0.1}}, "shares_within_0.3_eV_of_the_valence_band_top_percent": {"F 2p": 96, "the rest": 4}, "shares_within_0.3_eV_of_the_conduction_band_bottom_percent": {"F 2p": 1, "the rest": 99}, "shares_of_the_highest_filled_state_percent": {"F 2p": 95, "the rest": 5}, "shares_of_the_lowest_empty_state_percent": {"the rest": 100}}, "ground_state": {"method": "r²SCAN", "program": "our DFT code", "energy_above_hull_meV_per_atom": 67, "magnetic_order": "none"}, "notes_on_the_results": {"notes": ["The highest energy at which Rb 4p holds most of the states is −6.89 eV, and the next band begins 5.70 eV above that.", "The rest of the states lies in shells that aren't named, such as most elements' outer s, or in no orbital, as between the atoms. At the conduction-band bottom it is so large that the named shells are a poor description. Most metals' empty p shells aren't projected on, so their neighbours' counts and shares take in part of that weight."]}, "run_times": {"this_property": ["Our DFT code, r²SCAN single point with density of states (8 atoms, 5×5×5 k-mesh, 12×12×12 k-mesh for the density of states): 4 s on 16 vCPUs (AMD EPYC)."]}}